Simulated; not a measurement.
{"formula": "Sr2GaWO6", "space_group": "P2_1/c", "property": "band gap", "method": {"name": "HSE06, without phonons or spin–orbit coupling", "program": "dft", "known_error": "In our one test on a magnet of a 4d or 5d metal HSE06's gap was about 2 eV wider than the measured one, and in 44 magnetic insulators of 3d metals it missed by 0.7 eV on average."}, "notes": ["The least direct gap is taken within one spin.", "HSE06's band edges were sought on its k-mesh, at points where the ground state's bands lie at or near their edges, and where its own levels pointed to a narrower gap. So a place that symmetry doesn't fix is usually taken from those bands, and is only rough.", "Spin–orbit coupling, which is left out, may change this gap.", "An atomic sphere holds only a third to three quarters of a 4d or 5d ion's spin.", "Coordinates of k are in the reciprocal axes of the conventional cell.", "The remaining notes are on the crystal's structure and ground state.", "The gap in r²SCAN+U may be too narrow, but a U on Mo or W can also open a gap in a crystal that is really a metal.", "The magnetic orders were compared without spin–orbit coupling, which is strong on W, and can change which is lowest.", "r²SCAN+U can choose the wrong magnetic order, or give one to a crystal that really has none.", "A U can give moments to a compound with one d electron that really has none, as it does the metal SrVO₃, and VO₂, whose ions really pair."], "caution": "Some of these results are doubtful; see the notes after them.", "values": {"band_gap_eV": 1.42, "gap_type": "indirect, but nearly direct", "valence_top_at": "near k = (0.11, 0, 0.31)", "conduction_bottom_at": "zone-boundary point k = (0, 0, 0.5)", "least_direct_gap_eV": 1.44, "least_direct_gap_at": "near k = (0, 0, 0.39)", "band_gap_with_spin_orbit_eV": null, "sizes_of_the_largest_moments_within_atomic_spheres_μB": {"W": 0.42}}, "structure": {"cell": {"a": 5.571, "b": 5.535, "c": 9.654, "beta": 125.16}, "sites": [["Sr", "4e", 0.2486, 0.0017, 0.7494], ["Ga", "2a", 0, 0, 0], ["W", "2d", 0.5, 0, 0.5], ["O", "4e", 0.2196, 0.2514, 0.4756], ["O", "4e", 0.2403, 0.7547, 0.4801], ["O", "4e", 0.2905, -0.001, 0.2475]], "relaxed_in": "r²SCAN+U (U = 3 eV on W)", "starting_structure": "a calculated one from the Alexandria database"}, "ground_state": {"method": "r²SCAN+U", "program": "dft", "energy_above_hull_meV_per_atom": 28, "band_gap_eV": 1.36, "band_gap_with_spin_orbit_eV": 1.36, "magnetic_order": "ferromagnetic"}, "notes_on_the_results": {"notes": ["At their nearest, the two edges' k-points lie 0.14 Å⁻¹ apart.", "Both edges belong to the majority spin.", "HSE06 can hold up moments and open a false gap in a compound of a 4d or 5d metal that is really a metal, as many ruthenates and molybdates are.", "HSE06 with spin–orbit coupling isn't set up here for magnets. The change that the coupling makes in r²SCAN+U would leave a gap of 1.42 eV, but what it does to this partly filled shell there needn't hold in HSE06.", "The remaining notes are on the crystal's structure and ground state.", "The lowest calculated mixture of competing phases rests on the fitted energy of W, with which that metal's compounds are usually off by 0.1 eV for each of its atoms, and seldom by over 0.3. Alloys and other metal-rich compounds of W are left out in r²SCAN+U, and one of them might lower the mixture."]}, "run_times": {"this_property": ["HSE06 single point with band energies, 2 runs (20 atoms, 36 k-points, bands at 9 k-points, spin-polarised): 53 to 74 s each on 16 vCPUs (AMD EPYC).", "PBEsol+U single point, 2 runs (20 atoms, 12 k-points, spin-polarised): 8 to 9 s each on 4 vCPUs (AMD EPYC).", "PBEsol+U search for the lowest filling of the orbitals (20 atoms, 12 k-points, spin-polarised, light settings): 2.0 min on 4 vCPUs (AMD EPYC).", "Together these used 43 vCPU-minutes."]}}